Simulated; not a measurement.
{"subject": "A step of wet etching: the B–O bond of B(OH)F–OSi(OH)₃, attacked in water by HF₂⁻, with 3 further water molecules", "context": "The cluster is a free molecule that stands for one site of borosilicate glass, with no lattice to hold it. The etchant is met in buffered and dilute HF. Clusters and etchants are crossed systematically, so this needn't be a workable etch, and one step's rate isn't a film's etch rate.", "cluster_smiles": "O[Si](O)(O)[O:2][B:1](O)F", "etchant_smiles": "[F-:3].F", "numbered_atoms": "1 is the centre, 2 leaves it, and 3 or an atom like it attacks. Protons on N, O, S and halogens are free to move, so the names are of the starting forms.", "total_charge": -1, "method": {"search": "A learned potential (OrbMol-v2), with a correction for the solvent that we fitted to DFT, searched at random for the complexes, intermediates and saddles, with protons passing directly or by way of the other molecules. It kept only paths on which the named etchant breaks the named bond, though a water may bind the centre too, and which leave the cluster's other bonds whole. So an attack by another of the molecules, on another bond or on a capping group may be faster. Most of that search ran on a quicker network that we taught to copy the potential, which then refined the lowest. All structures are closed shells, so no path by way of radicals, or of the solid's own electrons and holes, was searched.", "structures_and_vibrations": "B3LYP-D4 in PySCF, in a C-PCM continuum of water with SMD's radii (but at least 2 Å for metals), then converged the lowest candidates, followed each saddle downhill to both its ends by relaxations in short steps, and gave the vibrations, by differences of its forces. Its basis is def2-SVP on H to F, and def2-TZVP on heavier atoms without the main groups' f functions, with diffuse functions on N, chalcogens and halogens. Every structure, vibration and energy here is from DFT or beyond. ", "energies": "Final energies are single points by PySCF, in the def2-TZVPD basis with density fitting, in SMD's continuum of water at 25 °C, with SMD18's radii for Br and I and at least 2 Å for each metal. Elements past Kr have def2's scalar-relativistic core potentials, and there is no other relativity, no spin–orbit coupling and no counterpoise correction. The second continuum is C-PCM, with 1.2 times the van der Waals radii (1.32 Å for H, and at least 2.4 Å for metals) and no surface tensions. The values in a vacuum are on the same structures. There most ions with two or more negative charges don't bind their last electrons, which only the basis holds in. CCSD(T) is a composite estimate of its basis limit in a vacuum, with ωB97M-V's solvation energy added: Hartree–Fock in quadruple zeta, MP2's correlation extrapolated from triple and quadruple zeta (both by PySCF), and Psi4's DLPNO-CCSD(T) less its local MP2 in triple zeta, with its normal cut-offs, but for a tight one on pairs and looser ones on triples. The bases are jun-cc-pV(n+d)Z for H, B to F and Al to Cl, cc-pwCVnZ for the d block, and aug-cc-pwCVnZ less its highest diffuse shell for the heavier p block, with core potentials from Cu on. The d block's outer cores and the heavier p block's d shells are correlated, and other cores are frozen. On 14 small reactions of ours, the local approximation was 0.014 eV (0.6% of their mean size) from canonical CCSD(T) on average, and at most 0.04 eV (3%), and bound every complex a little too weakly.", "charges_and_bond_orders": "Charges, Wiberg's bond orders (both in intrinsic atomic orbitals) and frontier levels are ωB97M-V's in SMD. Atoms are numbered by their lines in that point's own structure, and angles are in degrees.", "free_energies": "A free energy adds to each method's energy the zero-point and thermal terms of a rigid rotor and harmonic oscillator, with Grimme's free-rotor entropy for soft modes, at 1 mol/L. Each state is the lowest arrangement that was found for it, with no symmetry number or entropy of conformers, so values are for one bond. Changes of conformer and of hydrogen bonds, the moves of protons away from an intermediate's centre or within the reactants' and products' complexes, and a metal's uptake of water are all taken to be fast.", "barriers_and_rates": "The barrier is the largest rise in free energy along the path, from the separate reactants, their complex, or any intermediate that is reached before that rise's top. B3LYP-D4, with estimated thermal terms, judges which minima off the path are so reached. But where such a minimum seemed deep enough to raise the barrier, and its way in lay within about 30 kJ/mol of that top, ωB97M-V at 25 °C settles it for all methods. Every method's barrier is along the path that is lowest by ωB97M-V, which needn't be its own lowest. Rates are Eyring's, with no tunnelling or recrossing. The continuum is that of pure water at 25 °C at every temperature, which is a rough stand-in for a hot or concentrated bath, and its own entropy is counted in the energy. Bringing molecules together costs a gas's entropy here, so a barrier from the separate reactants probably grows too fast with temperature, by roughly 15 kJ/mol in 100 K, and these rates give no reliable activation energy."}, "known_errors": "These calculations missed their check against measurements, in every method. On 31 measured rates of molecules in water, ωB97M-V's barriers are 13 kJ/mol (17%) off on average, which is over a hundredfold in rate. It orders 49 of 53 clearly different pairs of molecules' rates rightly, but its differences are about as far off as the measured ones are large. Against 19 etch rates of Si, Ge and their compounds, each taken as one site's barrier, it's 27 kJ/mol (30%) off, and orders only 16 of 21 clear pairs rightly, so it doesn't predict selectivities. Its 22 activation energies are 30 kJ/mol (51%) too low on average. No molecule tested an oxidation, fluoride's attack on Si, or any bond of Si or Ge but Si–O, and nothing tested HfO₂, ZrO₂, a low-k film or any III–V compound but AlN. For four reactions of fluoroborates, ωB97M-V's barriers are 16 kJ/mol (17%) off on average. In our own tests, three new searches in place of the one, with an earlier and less thorough way of following them up, moved 102 barriers by 4 kJ/mol (6%) on average, 13 of them by over 10, and by at most 26. Converging and vibrating the structures again in a triple-zeta basis on every atom moved 21 smaller cases' barriers by 1.2 kJ/mol (1.4%) on average, and by at most 4. The forces leave out the grid's response. Adding it, on a finer grid, moved 34 structures' free energies by 0.3 kJ/mol on average (0.4% of a typical barrier), and by at most 3.", "separate_reactants": {"about": "The zero of every level is the cluster alone at 1 mol/L, and the etchant together with its waters at 1 mol/L, each in the continuum. The etchant's waters are arranged as in a further search, for forms with fewer hydrogen bonds, whose softer vibrations lower the free energy. ", "cluster": {"centre": "B2", "centre's_charge": 1.08, "centre's_neighbours": [{"atoms": "B2–O4", "group": "O(Si), which leaves", "length_ang": 1.362, "bond_order": 0.97, "charge": -0.88, "hydrogen_bonds_accepted": 0}, {"atoms": "B2–O1", "group": "OH", "length_ang": 1.352, "bond_order": 1.04, "charge": -0.75, "hydrogen_bonds_accepted": 0, "angle_from_the_leaving_atom": 126}, {"atoms": "B2–F3", "group": "F", "length_ang": 1.349, "bond_order": 0.84, "charge": -0.45, "hydrogen_bonds_accepted": 0, "angle_from_the_leaving_atom": 117}], "highest_filled_eV": -11.726, "lowest_empty_eV": 0.464}, "etchant_with_its_waters": {"molecules": "HF₂⁻ + 3 H₂O", "highest_filled_eV": -11.33, "imaginary_modes_counted_as_real_per_cm": ["52i"]}}, "mechanism": "associative: the centre takes a new group, and the bond breaks afterwards", "lowest_path_found": [{"point": "the reactants' complex", "molecules": "BSiH₄O₅F + 2 F⁻ + H₃O⁺ + 2 H₂O", "free_energy_at_25_C_kJ_per_mol": {"PBE0-D3(BJ)": 8.2, "r²SCAN-D4": 2.0, "LC-ωPBE-D3(BJ)": 20.9, "ωB97M-V in C-PCM": 15.4}, "energy_without_thermal_terms_by_ωB97M-V_kJ_per_mol": -57.8, "centre": "B6", "centre's_charge": 1.06, "centre's_neighbours": [{"atoms": "B6–O5", "group": "O(Si), which leaves", "length_ang": 1.356, "bond_order": 0.98, "charge": -0.88, "hydrogen_bonds_accepted": 0}, {"atoms": "B6–O7", "group": "OH", "length_ang": 1.344, "bond_order": 1.08, "charge": -0.77, "hydrogen_bonds_accepted": 0, "angle_from_the_leaving_atom": 128}, {"atoms": "B6–F8", "group": "F", "length_ang": 1.361, "bond_order": 0.81, "charge": -0.46, "hydrogen_bonds_accepted": 0, "angle_from_the_leaving_atom": 116}]}, {"point": "saddle 1", "what": "Between the two ends of its descents, B6–F10 forms.", "unstable_mode_per_cm": "208i", "that_mode_mostly_changes": ["B6–F10"], "free_energy_at_25_C_kJ_per_mol": {"ωB97M-V": 35.4, "PBE0-D3(BJ)": 31.9, "r²SCAN-D4": 17.8, "LC-ωPBE-D3(BJ)": 41.0, "ωB97M-V in C-PCM": 36.0}, "energy_without_thermal_terms_by_ωB97M-V_kJ_per_mol": -53.5, "centre": "B6", "centre's_charge": 1.0, "centre's_neighbours": [{"atoms": "B6–O5", "group": "O(Si), which leaves", "length_ang": 1.385, "bond_order": 0.91, "charge": -0.9, "hydrogen_bonds_accepted": 0}, {"atoms": "B6–O7", "group": "OH", "length_ang": 1.362, "bond_order": 1.01, "charge": -0.78, "hydrogen_bonds_accepted": 0, "angle_from_the_leaving_atom": 122}, {"atoms": "B6–F8", "group": "F", "length_ang": 1.372, "bond_order": 0.79, "charge": -0.47, "hydrogen_bonds_accepted": 0, "angle_from_the_leaving_atom": 117}, {"atoms": "B6–F10", "group": "F", "length_ang": 2.073, "bond_order": 0.22, "charge": -0.62, "hydrogen_bonds_accepted": 2, "angle_from_the_leaving_atom": 98}]}, {"point": "intermediate 1", "what": "an adduct", "molecules": "BSiH₄O₅F₂⁻ + HF + 3 H₂O", "free_energy_at_25_C_kJ_per_mol": {"ωB97M-V": -15.1, "PBE0-D3(BJ)": -20.0, "r²SCAN-D4": -28.2, "LC-ωPBE-D3(BJ)": -13.5, "ωB97M-V in C-PCM": -20.0}, "energy_without_thermal_terms_by_ωB97M-V_kJ_per_mol": -100.5, "centre": "B6", "centre's_charge": 1.0, "centre's_neighbours": [{"atoms": "B6–O5", "group": "O(Si), which leaves", "length_ang": 1.437, "bond_order": 0.8, "charge": -0.91, "hydrogen_bonds_accepted": 0}, {"atoms": "B6–O7", "group": "OH", "length_ang": 1.474, "bond_order": 0.73, "charge": -0.75, "hydrogen_bonds_accepted": 2, "angle_from_the_leaving_atom": 111}, {"atoms": "B6–F8", "group": "F", "length_ang": 1.432, "bond_order": 0.7, "charge": -0.53, "hydrogen_bonds_accepted": 0, "angle_from_the_leaving_atom": 111}, {"atoms": "B6–F9", "group": "F", "length_ang": 1.429, "bond_order": 0.7, "charge": -0.53, "hydrogen_bonds_accepted": 0, "angle_from_the_leaving_atom": 109}]}, {"point": "saddle 2", "what": "Between the two ends of its descents, B6–O5 breaks, H19 moves from F10 to O12 and H22 moves from O12 to O5.", "unstable_mode_per_cm": "107i", "that_mode_mostly_changes": ["O5–B6"], "free_energy_at_25_C_kJ_per_mol": {"ωB97M-V": 39.1, "PBE0-D3(BJ)": 38.7, "r²SCAN-D4": 24.5, "LC-ωPBE-D3(BJ)": 50.7, "ωB97M-V in C-PCM": 33.5}, "energy_without_thermal_terms_by_ωB97M-V_kJ_per_mol": -52.8, "centre": "B6", "centre's_charge": 1.07, "centre's_neighbours": [{"atoms": "B6–O5", "group": "OH(Si), which leaves", "length_ang": 2.134, "bond_order": 0.21, "charge": -0.87, "hydrogen_bonds_accepted": 0}, {"atoms": "B6–O7", "group": "OH", "length_ang": 1.352, "bond_order": 1.02, "charge": -0.78, "hydrogen_bonds_accepted": 1, "angle_from_the_leaving_atom": 101}, {"atoms": "B6–F8", "group": "F", "length_ang": 1.357, "bond_order": 0.81, "charge": -0.46, "hydrogen_bonds_accepted": 0, "angle_from_the_leaving_atom": 96}, {"atoms": "B6–F9", "group": "F", "length_ang": 1.356, "bond_order": 0.82, "charge": -0.46, "hydrogen_bonds_accepted": 0, "angle_from_the_leaving_atom": 94}]}, {"point": "the products' complex", "molecules": "SiH₄O₄ + BHOF₃⁻ + 3 H₂O", "free_energy_at_25_C_kJ_per_mol": {"ωB97M-V": -37.7, "PBE0-D3(BJ)": -37.0, "r²SCAN-D4": -44.0, "LC-ωPBE-D3(BJ)": -29.8, "ωB97M-V in C-PCM": -40.1}, "energy_without_thermal_terms_by_ωB97M-V_kJ_per_mol": -118.8, "centre": "B6", "centre's_charge": 1.06, "centre's_neighbours": [{"atoms": "B6–O5", "group": "OH(Si), which leaves", "length_ang": 5.638, "bond_order": 0, "charge": -0.92, "hydrogen_bonds_accepted": 0}, {"atoms": "B6–O7", "group": "OH", "length_ang": 1.429, "bond_order": 0.83, "charge": -0.79, "hydrogen_bonds_accepted": 1}, {"atoms": "B6–F8", "group": "F", "length_ang": 1.439, "bond_order": 0.68, "charge": -0.51, "hydrogen_bonds_accepted": 1}, {"atoms": "B6–F9", "group": "F", "length_ang": 1.407, "bond_order": 0.73, "charge": -0.52, "hydrogen_bonds_accepted": 0}, {"atoms": "B6–F10", "group": "F", "length_ang": 1.444, "bond_order": 0.67, "charge": -0.51, "hydrogen_bonds_accepted": 1}], "imaginary_modes_counted_as_real_per_cm": ["22i"]}], "barrier": {"at_25_C_kJ_per_mol": {"ωB97M-V": 54.2, "PBE0-D3(BJ)": 58.8, "r²SCAN-D4": 52.7, "LC-ωPBE-D3(BJ)": 64.2, "ωB97M-V in C-PCM": 53.5}, "range_over_the_methods_kJ_per_mol": 11.5, "that_range_as_percent_of_ωB97M-V's_barrier": 21, "by_ωB97M-V_it_runs": "from intermediate 1 to saddle 2", "its_parts_by_ωB97M-V_kJ_per_mol": {"energy_in_a_vacuum": 5.4, "the_continuum": 42.2, "zero_point_energy": 4.9, "thermal_enthalpy": -1.7, "minus_T_times_entropy": 3.4}, "the_same_rise_by_the_structures'_B3LYP-D4_kJ_per_mol": 60.9}, "rates": [{"celsius": 25, "barrier_by_ωB97M-V_kJ_per_mol": 54.2, "log10_of_the_rate_per_second_with_1_mol_per_L_of_etchant": {"ωB97M-V": 3.3, "PBE0-D3(BJ)": 2.5, "r²SCAN-D4": 3.6, "LC-ωPBE-D3(BJ)": 1.6, "ωB97M-V in C-PCM": 3.4}, "log10_of_the_dilute_rate_constant_from_the_separate_reactants_by_ωB97M-V_L_per_mol_s": 5.9}, {"celsius": 80, "barrier_by_ωB97M-V_kJ_per_mol": 54.6, "log10_of_the_rate_per_second_with_1_mol_per_L_of_etchant": {"ωB97M-V": 4.8, "PBE0-D3(BJ)": 4.1, "r²SCAN-D4": 5.0, "LC-ωPBE-D3(BJ)": 3.3, "ωB97M-V in C-PCM": 4.9}}], "net_reaction": {"about": "That bond's reaction with the neutral reagent, between separate molecules in the continuum with no explicit water, each at 1 mol/L but for water, which is pure. Against eight measured equilibria, ωB97M-V's net reactions are 28 kJ/mol (109%) too favourable for the four in which HF replaces a borate's OH, and 6 (47%) off on average for the rest. Against the NBS tables (Wagman et al., J. Phys. Chem. Ref. Data 11, Suppl. 2, 1982), ωB97M-V in SMD hydrates a lone HF 14 kJ/mol (43%) too weakly, and a water 4 kJ/mol (16%) too strongly, which by itself makes the side with HF too high.", "smiles": "F + OB(F)O[Si](O)(O)O >> OB(F)F + O[Si](O)(O)O", "free_energy_at_25_C_kJ_per_mol": {"ωB97M-V": -17.8, "PBE0-D3(BJ)": -17.0, "r²SCAN-D4": -20.1, "LC-ωPBE-D3(BJ)": -16.6, "CCSD(T)": -16.7, "ωB97M-V in C-PCM": -11.1}, "energy_without_thermal_terms_by_ωB97M-V_kJ_per_mol": -8.6}, "other_saddles_or_held_points": {"about": "These are the structures' own B3LYP-D4 energies, with no thermal terms, above the reactants' complex. None is on the paths above.", "list": [{"between": ["the products' complex", "an adduct"], "is_a_saddle": true, "energy_kJ_per_mol": 25.2, "changing_bonds_ang": ["O–B 2.27"]}]}, "starts_in_the_search": 9872, "series": ["B–OSi(OH)₃, with OH or F on the centre, in which what changes is the number of F groups on the centre", "B(OH)F–OSi(OH)₃ with each etchant"], "structures_ang": {"the separate cluster": ["O 2.214 0.221 0.915", "B 1.408 1.236 0.529", "F 1.891 2.487 0.670", "O 0.155 1.106 0.010", "Si -0.837 -0.156 -0.343", "O -2.262 -0.012 0.423", "O 0.053 -1.451 0.114", "O -1.266 -0.151 -1.909", "H 1.799 -0.653 0.785", "H -2.289 -0.008 1.391", "H -0.277 -2.356 0.008", "H -0.589 -0.264 -2.593"], "the reactants' complex": ["O 1.631 0.068 -2.915", "Si 0.474 0.175 -1.768", "O 1.274 0.619 -0.417", "O -0.293 -1.249 -1.664", "O -0.611 1.334 -2.177", "B -1.381 2.390 -1.816", "O -1.576 2.883 -0.581", "F -2.037 3.021 -2.828", "F -2.293 -1.336 -0.093", "F -0.281 1.706 1.269", "O -1.433 -0.413 1.917", "O 2.529 -1.361 1.036", "O 0.510 -1.961 2.748", "H 1.415 -0.367 -3.753", "H 0.731 1.074 0.298", "H -1.102 -1.312 -1.070", "H -1.081 2.424 0.162", "H -0.980 0.472 1.679", "H -1.845 -0.845 0.986", "H -0.700 -1.030 2.245", "H 3.313 -0.986 1.466", "H 2.151 -0.624 0.499", "H 1.280 -1.782 2.145", "H 0.305 -2.901 2.632"], "saddle 1": ["O -1.154 2.121 -2.424", "Si -0.593 1.197 -1.198", "O 1.029 1.458 -1.155", "O -1.359 1.644 0.165", "O -0.830 -0.397 -1.440", "B -0.112 -1.563 -1.647", "O -0.438 -2.725 -1.017", "F 0.537 -1.696 -2.849", "F -1.009 -0.072 2.081", "F 1.611 -1.021 -0.631", "O 1.372 -0.388 1.726", "O 2.056 2.127 1.380", "O -1.964 -2.343 1.179", "H -2.102 2.314 -2.471", "H 1.504 0.593 -1.043", "H -1.277 1.019 0.940", "H -1.013 -2.587 -0.219", "H 0.338 -0.287 1.915", "H 1.725 0.558 1.702", "H 1.476 -0.730 0.744", "H 3.003 2.330 1.343", "H 1.754 2.123 0.445", "H -1.661 -1.469 1.542", "H -2.891 -2.207 0.932"], "intermediate 1": ["O 2.007 1.086 0.811", "Si 1.739 -0.438 0.291", "O 0.631 -1.177 1.254", "O 3.140 -1.264 0.526", "O 1.301 -0.532 -1.256", "B 0.323 -0.059 -2.197", "O -1.038 -0.175 -1.642", "F 0.582 1.304 -2.556", "F 0.409 -0.830 -3.397", "F 0.214 3.020 0.386", "O -1.212 -2.476 -0.191", "O -1.336 0.214 2.551", "O -1.655 1.591 0.273", "H 1.352 1.803 0.634", "H -0.035 -1.756 0.790", "H 3.938 -0.940 0.083", "H -2.065 -2.537 0.266", "H -1.707 -0.042 -2.331", "H -1.451 0.920 -0.440", "H -1.289 -1.688 -0.785", "H -1.001 0.785 3.260", "H -0.546 -0.274 2.214", "H -0.677 2.377 0.319", "H -1.625 1.089 1.137"], "saddle 2": ["O 2.972 -0.092 -1.629", "Si 1.665 0.186 -0.689", "O 0.562 1.146 -1.445", "O 2.265 0.915 0.630", "O 0.916 -1.244 -0.343", "B -0.552 -1.916 -1.738", "O -1.358 -0.831 -1.790", "F 0.314 -2.122 -2.763", "F -0.873 -3.019 -1.018", "F -2.570 -0.315 0.327", "O 0.346 1.377 2.462", "O -0.593 -1.215 1.792", "O -1.459 2.061 0.573", "H 2.836 -0.418 -2.531", "H -0.220 0.648 -1.772", "H 1.632 1.139 1.363", "H -1.913 -0.666 -0.947", "H -0.366 1.750 1.875", "H -1.409 -0.905 1.310", "H 0.444 1.989 3.207", "H -0.282 -0.421 2.273", "H 0.389 -1.279 0.523", "H -1.936 1.192 0.485", "H -0.810 2.040 -0.153"], "the products' complex": ["O -2.014 -0.317 1.187", "Si -1.031 0.957 1.487", "O 0.536 0.543 1.229", "O -1.350 2.274 0.593", "O -1.374 1.293 3.057", "B 0.266 -2.240 -1.019", "O 0.951 -0.993 -1.156", "F 0.793 -3.039 0.055", "F 0.369 -2.977 -2.213", "F -1.137 -2.060 -0.728", "O 0.106 0.646 -3.135", "O 1.477 -1.677 2.380", "O -0.046 2.901 -1.631", "H -1.741 -0.946 0.488", "H 0.893 -0.232 1.746", "H -0.836 2.474 -0.240", "H 0.869 -0.425 -0.364", "H -1.053 2.131 3.422", "H 0.433 -0.002 -2.457", "H 0.793 0.667 -3.818", "H 0.947 -1.987 3.131", "H 1.240 -2.271 1.639", "H 0.047 2.103 -2.216", "H 0.862 3.177 -1.436"]}, "run_times": ["search by a learned potential (OrbMol-v2) plus a model of solvation (24 atoms): 750 s on 32 vCPUs (AMD EPYC).", "convergence of saddles, with the descents to their ends, by B3LYP-D4 in C-PCM water, in PySCF, 4 runs (24 atoms): 496 to 3,157 s each on 8 vCPUs (AMD EPYC, Intel Xeon).", "relaxation of the lowest candidates by B3LYP-D4 in C-PCM water, in PySCF, 3 runs (24 atoms): 390 to 404 s each on 8 vCPUs (AMD EPYC).", "vibrations by B3LYP-D4 in C-PCM water, in PySCF, 5 runs (24 atoms): 690 to 901 s each on 16 vCPUs (AMD EPYC, Intel Xeon).", "search by a learned potential (OrbMol-v2) plus a model of solvation, 2 runs (12 atoms): 67 to 333 s each on 16 vCPUs (AMD EPYC).", "relaxation of the lowest candidates by B3LYP-D4 in C-PCM water, in PySCF, 5 runs (2 to 12 atoms): 12 to 188 s each on 4 vCPUs (AMD EPYC).", "vibrations by B3LYP-D4 in C-PCM water, in PySCF, 5 runs (2 to 12 atoms): 7 to 260 s each on 4 vCPUs (AMD EPYC).", "search by a learned potential (OrbMol-v2) plus a model of solvation, 3 runs (2 to 9 atoms): 11 to 208 s each on 4 vCPUs (AMD EPYC).", "def2-TZVPD single points in PySCF, in four functionals in SMD water, and in ωB97M-V also in C-PCM and a vacuum, 10 runs (2 to 24 atoms): 11 to 1,053 s each on 4 vCPUs (AMD EPYC, Intel Xeon)."]}